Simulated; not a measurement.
{"formula": "LiSbBr4", "space_group": "P2/m", "property": "effective masses", "method": {"name": "r²SCAN+rVV10 without spin–orbit coupling or phonons, as the bare bands' conductivity masses, averaged over each edge's carriers at 300 K", "program": "The DFT code and BoltzTraP2 26.3.1", "known_error": "In our tests against HSE06 with spin–orbit coupling, r²SCAN's mean masses were 8% off for the electrons of 12 semiconductors and 13% off for the holes of nine, which were mostly too light."}, "notes": ["The layers lie in the ab plane.", "A carrier's mass is the harmonic mean over directions.", "The distance to the next band is the least at one k-point, among the states within 0.1 eV of the edge.", "Spin–orbit coupling on its heavy atoms can change the masses markedly.", "Coordinates of k are in the reciprocal axes of the conventional cell.", "The remaining notes are on the crystal's structure and ground state.", "The gap of a halide in r²SCAN+rVV10 is typically 25 to 35% too narrow, by our tests."], "structure": {"cell": {"a": 6.872, "b": 3.995, "c": 6.686, "beta": 109.08}, "sites": [["Li", "1a", 0, 0, 0], ["Sb", "1e", 0.5, 0.5, 0], ["Br", "2m", 0.2475, 0, 0.7384], ["Br", "2n", 0.2364, 0.5, 0.2372]], "relaxed_in": "r²SCAN+rVV10", "starting_structure": "a calculated one from the Alexandria database"}, "values": {"electron_mass_mₑ": 0.51, "electron_masses_by_direction_mₑ": {"along b": 0.26, "at 14° from [101]": 0.85, "at 12° from [10−1]": 1.0}, "electron_mass_within_layers_mₑ": 0.42, "electron_density_of_states_mass_mₑ": 0.74, "effective_density_of_conduction_states_at_300_K_per_cm3": 1.6e+19, "conduction_bottom_at": "zone-boundary point k = (0.5, 0, 0)", "distance_to_the_next_conduction_band_eV": 0.86, "hole_mass_mₑ": 0.94, "hole_masses_by_direction_mₑ": {"at 12° from [10−1]": 0.45, "at 14° from [101]": 1.7, "along b": 2.6}, "hole_mass_within_layers_mₑ": 0.85, "hole_density_of_states_mass_mₑ": 1.2, "effective_density_of_valence_states_at_300_K_per_cm3": 3.4e+19, "valence_top_at": "zone-boundary point k = (0, 0.5, 0)", "distance_to_the_next_valence_band_eV": 0.73}, "ground_state": {"method": "r²SCAN+rVV10", "program": "dft", "energy_above_hull_meV_per_atom": 27, "magnetic_order": "none"}, "run_times": {"this_property": ["r²SCAN+rVV10 single point with band energies (6 atoms, 54 k-points, bands at 100 k-points): 12 s on 4 vCPUs (Intel Xeon).", "r²SCAN+rVV10 single point with band energies, 4 runs (6 atoms, 54 k-points): from 8 s (bands at 251 k-points) to 9 s (bands at 320 k-points) on 16 vCPUs (Intel Xeon), summing to 34 s.", "BoltzTraP2, band interpolation and Boltzmann transport (6 atoms, 2 bands, 590 irreducible k-points): 6 s on 4 vCPUs (AMD EPYC).", "Together these used 10 vCPU-minutes."]}}